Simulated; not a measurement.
{"film": "amorphous Ga–Zn oxide (Ga:Zn = 1:2)", "defect": "one added H", "series": "Added H atoms in amorphous Ga–Zn oxide (Ga:Zn = 1:2), from site to site", "method": "Plane-wave PAW DFT in our DFT code, at the one k-point (¼, ¼, ¼) and at the film's own fixed lattice. r²SCAN found the structures, with the middle of a smooth cutoff at 330 eV in the searches and then at 540 eV. HSE06, DD-PBE0 and HISS are single points at those structures, at 510 eV. DD-PBE0 has 1/ε∞ = 0.302 of exact exchange, by the film's calculated ε∞, and HISS is a double range-separated hybrid. An even number of electrons was relaxed without spin, and then tested for a lower magnetic state in r²SCAN, but in the hybrids only at saddles with a narrow gap. \"HSE06, relaxed\" is no single point, but has each structure converged again in HSE06. At each charge DFT relaxed starting structures about the site, and for a full shell that stayed there a learned potential proposed more. The lowest form at the site was taken, which needn't be the lowest in the cell. Where hops were searched, it then settled, step by step, into any lower minimum that it reaches with its electrons kept, either over less than 0.2 eV or, if that minimum is no hop away, by a way no higher than its lowest hop. Values are for the settled form unless they say otherwise. H was searched throughout one sphere, of radius 3.5 Å about an O, so its forms lie at different places. At +1 it's a hydroxyl. At −1 it was searched as H⁻ on metal, and separately as a hydroxyl beside two electrons that metals trap within 4.2 Å of the H, and a level takes the lower of those in each method unless it says otherwise. That second search mostly began by drawing two metals together as the O between them made way. It had no learned potential, hops or settling, so how fast its form arises is unknown, and charge 0 wasn't started from it. A formation energy has the Fermi level at the conduction edge, counts O from ½O₂ and H from ½H₂ at rest, and has Kumagai and Oba's correction for a charge's images. A level (q/q′) is the Fermi level at which those charges tie. Levels are counted from the same method's conduction edge in the perfect cell, with its atoms at rest, so a negative one is in the gap and a positive one in the band. That edge is at Γ, from a 2×2×2 mesh. Electrons that spread over more than a quarter of the atoms are the band's, and give no value. Atoms' shares and charges, lengths and harmonic wavenumbers are r²SCAN's. A free energy adds the ideal gas and three modes for each atom that comes or goes, and no other change in the film's vibrations or edges. To see whether the glass itself had relaxed, each full shell's form was undone, with any missing O put back in the best of up to 25 holes. A form one hop away wasn't, and may include such a gain. It's the end of one of the lowest few hops, and others may end lower. In, Ga and Zn count as bonded to O within 2.65, 2.35 and 2.5 Å, and to H within 2.45, 2.2 and 2.25. A bond to O is broken or made if it passes that by 0.15 Å on both sides. Coordinates are in Å from the O, the vacant site, the H or the middle of two H.", "film's_making": "The film is modelled by 7 cubic, periodic and stoichiometric cells of 156 atoms, with no surface and no hydrogen of their own. A learned potential cooled each from a melt, at 30 K/ps from 1,900 to 700 K, at no pressure. Most compositions were cooled more slowly, but those like this one then tend to crystallise. 1 more of this film's cells was dropped for beginning to crystallise. r²SCAN relaxed the cells to zero pressure, though a cube keeps a shear stress of about 1 GPa, and aged them: it put a vacancy (neutral, and +2) or a proton at each O, or a hydride beside each metal atom, relaxed, undid that and relaxed again, and kept any form that was over 0.04 eV lower with no O–O or metal–metal bond. A wider search can still find lower ones. A sputtered or ALD film isn't made so, and its structure may differ.", "known_errors": "At 34 sites r²SCAN's search was repeated with twice the effort and another seed. Of their 60 forms, 49 kept their energy within 0.05 eV. Seven came out lower, by up to 0.4 eV (about 30% of r²SCAN's gap), and four higher, by up to 0.75. Forms in five compositions were relaxed again in cells eight times as large, in r²SCAN at the lower cutoff and with no new search. Some bare vacancies then gave their electrons to the band, and fell by 0.4 to 1.5 eV (30% of r²SCAN's gap or more), so the small cell can hold forms that a film wouldn't. They were all three neutral ones whose filled level lay within 0.3 eV of the conduction edge, three of 13 from there to 0.7, and seven of nine at +1 within 0.6, but none of 13 deeper forms. With electrons kept at the defect, 39 levels moved by 0.05 eV (root mean square; 4% of that gap), and 81 formation energies by 0.06, but 20 others, in which more than five atoms move over 0.5 Å, by 0.18 (15%). At the same structures, 16 r²SCAN levels differed in VASP by 0.04 eV, and 40 formation energies by 0.07 (root mean squares; 3 and 5% of the gap). From each method's conduction edge, 29 levels lay on average 0.57 eV higher in r²SCAN than in the RPA with G₀W₀'s edge, and 0.40 higher in HSE06 (19 and 14% of G₀W₀'s gap). DD-PBE0's and HISS's differed from the RPA's by 2 and 5% of it (root mean squares), though their gaps are 17% wider. Those tests were made before the hydroxyl was searched at −1. With about twice the starts its energy stayed within 0.05 eV at 17 of 24 sites, fell at six, by up to 0.3 eV (about 25% of r²SCAN's gap), and rose at one, by 0.4. A site then also starts from the whole cell's other minima, which lowered about one in eight, by a median of 0.3 eV and up to 1.2. Others may be missed by as much. In cells eight times as large, 20 forms with two electrons trapped beside one H were relaxed again too. Five of the nine whose filled level lay over r²SCAN's conduction edge or within 0.3 eV of it gave them to the band, but none of 11 deeper ones. With their electrons kept, their levels moved by 0.05 eV (root mean square; 3% of r²SCAN's gap). With the hydroxyl, 13 r²SCAN levels differed in VASP by 0.02 eV (2% of the gap), and 11 lay on average 0.57 eV over the RPA's, HSE06's 0.36 over, DD-PBE0's 0.04 under and HISS's 0.06 over (19, 12, 1 and 2% of G₀W₀'s gap). The correction for images puts its whole charge at the H, which by a model of two point charges lowers its level by about 0.02 eV.", "lab_check": "We found no measured thermodynamic level or formation energy of this defect in an amorphous film, so those and their trends with composition are unchecked. r²SCAN and HSE06 make H a shallow donor in crystalline ZnO, In₂O₃ and β-Ga₂O₃, as H or muonium is observed to be, while DD-PBE0 and HISS put its (+1/−1) level 0.3 eV under β-Ga₂O₃'s conduction edge. In dense amorphous InGaZnO₄ each method makes the lowest H⁺ stabler than the lowest H⁻ up to the conduction edge, in all eight cells, and in HSE06 no neutral atom was stable at any of 58 sites, as measured carriers and muons imply. A hydroxyl beside two trapped electrons, which was searched after that check, is stabler than the cell's lowest H⁺ at the edge in one of them in DD-PBE0 and HISS, and in none in r²SCAN or HSE06. With no bar set, H⁻'s filled level there (at the 50 or so sites where it stood out from the valence band) was on average 27% shallower in HSE06 than a measured state that grows with H but may be OH's, and 3 to 6% deeper in HISS and DD-PBE0. Five of hydrogen's harmonic wavenumbers in crystalline ZnO and In₂O₃ were 5.3% from measured ones in r²SCAN (root mean square, with the stretches' anharmonicity taken out), which just misses our bar of 5%. HSE06's gap of amorphous InGaZnO₄ is 21% under measured ones, and DD-PBE0's and HISS's are 8 to 9% over.", "cell": {"atoms": "Ga24 Zn48 O84", "side_Å": 12.61, "film's_density_g/cm³": 5.14}, "site": "cell 3, site 124, an O that was chosen at random, apart from its cell's others", "cell's_gap_eV": {"r²SCAN": 1.33, "HSE06": 2.56, "DD-PBE0": 3.78, "HISS": 3.45, "HSE06, relaxed": 2.59}, "calculated_static_permittivity_in_the_correction": 10.6, "charges": [{"charge": "+1", "starting_structures": "59, of which 13 went to another place or bonding", "hydrogen_is": "a hydroxyl", "hydrogen": [{"nearest_O_Å": 0.979, "next_O_Å": 1.85, "between_those_O_Å": 2.81, "nearest_O's_metals": "Ga at 1.90 Å (4 O), Ga at 2.24 Å (5 O), Zn at 2.28 Å (4 O)", "Bader_charge_e": 0.6}], "from_the_chosen_site_Å": 1.88, "film's_change": {"furthest_move": "Zn by 1.28 Å", "move_over_0.5_Å": "2 Zn", "bonds_broken": "3 Zn–O", "bonds_made": "2 Zn–O"}, "atoms_within_3.5_Å_xyz": "H 0.00 0.00 0.00; O 0.17 0.81 0.52; O 0.07 -1.53 -1.04; Ga 0.65 2.17 -0.71; Zn -2.02 -1.55 -0.05; Zn 1.98 -0.61 -1.48; O -2.57 0.30 0.34; Zn 0.72 -2.54 0.64; Zn 0.89 0.13 2.57; Ga -1.66 1.31 1.72; O 2.10 1.36 -1.57; O 1.63 -1.54 2.08; O -1.21 -2.47 1.38; O -0.96 2.48 -1.61; O -1.04 0.16 3.02; Zn -2.57 1.28 -1.41", "H's_wavenumbers_cm⁻¹": [3436, 1074, 794], "formation_energy_eV": {"r²SCAN": -0.34, "HSE06": -0.07, "DD-PBE0": 0.41, "HISS": 0.25, "HSE06, relaxed": -0.05}, "of_which_the_images'_correction_in_r²SCAN_eV": 0.1, "to_add_for_a_free_energy_eV": {"for its H, against 0.05 bar of H₂": {"100 °C": 0.45}}}, {"charge": "0", "searched_without": "any start from the hydroxyl beside trapped electrons, which with one electron may be a form too, and the lowest", "starting_structures": "2, of which 1 trapped their charge elsewhere in the film and 1 gave electrons to the conduction band", "no_form": "r²SCAN found none here, and the hybrids weren't tried."}, {"charge": "−1", "searched_as": "H⁻ on metal", "starting_structures": "45, of which 9 went to another place or bonding and 2 gave electrons to the conduction band", "hydrogen_is": "H on metal", "hydrogen": [{"nearest_O_Å": 2.582, "its_metals": "Zn at 1.60 Å (3 O), Zn at 1.67 Å (3 O)", "Bader_charge_e": -0.41}], "from_the_chosen_site_Å": 1.07, "film's_change": {"furthest_move": "O by 1.83 Å", "move_over_0.5_Å": "2 O", "bonds_broken": "2 Zn–O"}, "atoms_within_3.5_Å_xyz": "H 0.00 0.00 0.00; Zn -0.40 0.41 1.50; Zn 1.20 0.89 -0.75; O 0.68 -0.15 -2.49; Ga -1.07 -0.93 -2.26; O -2.51 -0.36 -1.31; O -0.82 2.38 1.50; O 2.93 0.41 -0.11; O -2.01 -0.67 2.07; O 1.82 -2.35 0.28; Zn -2.98 -0.12 0.54; O -0.59 -2.63 -1.50; O 1.15 2.87 -0.80; O 0.63 0.34 3.12; Ga 3.17 -1.18 0.74", "H's_wavenumbers_cm⁻¹": [1727, 1129, 437], "formation_energy_eV": {"r²SCAN": 0.38, "HSE06": 0.19, "DD-PBE0": -0.33, "HISS": -0.2, "HSE06, relaxed": 0.16}, "of_which_the_images'_correction_in_r²SCAN_eV": 0.14, "to_add_for_a_free_energy_eV": {"for its H, against 0.05 bar of H₂": {"100 °C": 0.32}}}, {"charge": "−1", "searched_as": "a hydroxyl beside two trapped electrons", "starting_structures": "87, of which 16 went to another place or bonding, 6 gave electrons to the conduction band and 2 trapped their charge elsewhere in the film", "hydrogen_is": "a hydroxyl", "hydrogen": [{"nearest_O_Å": 0.976, "next_O_Å": 1.87, "between_those_O_Å": 2.72, "nearest_O's_metals": "Ga at 1.87 Å (4 O), Zn at 2.03 Å (4 O)", "Bader_charge_e": 0.6}], "trapped_electrons": {"of_the_highest_filled_level": "Zn with 3 O has 24% (and gains 0.52 e), Zn with 3 O has 24% (and gains 0.50 e)", "closest_of_those_metals": "Zn–Zn at 2.37 Å, against 2.84 in the perfect film"}, "from_the_chosen_site_Å": 1.88, "film's_change": {"furthest_move": "O by 1.42 Å", "move_over_0.5_Å": "2 O", "bonds_broken": "2 Zn–O"}, "atoms_within_3.5_Å_xyz": "H 0.00 0.00 0.00; O 0.24 -0.82 0.48; O -1.44 1.04 -0.58; Ga 1.51 -1.61 -0.64; O 1.20 1.38 -1.43; Zn -0.66 -0.58 2.28; Ga -2.60 -0.28 -0.02; Ga -0.52 1.38 -2.21; Zn -1.17 2.29 1.00; O 0.65 -1.65 -2.23; O -2.33 -1.31 1.58; O -1.19 1.30 2.72; O 3.14 -0.71 -0.83; O -2.66 -1.79 -1.06; Zn -1.09 -2.46 -2.15", "H's_wavenumbers_cm⁻¹": [3520, 1146, 574], "trapped_electrons'_Kohn–Sham_level_eV": {"r²SCAN": -0.02, "HSE06": -0.5, "DD-PBE0": -1.48, "HISS": -0.86, "HSE06, relaxed": -0.63}, "formation_energy_eV": {"r²SCAN": 0.51, "HSE06": 0.3, "DD-PBE0": -0.16, "HISS": 0.05, "HSE06, relaxed": 0.27}, "of_which_the_images'_correction_in_r²SCAN_eV": 0.11, "to_add_for_a_free_energy_eV": {"for its H, against 0.05 bar of H₂": {"100 °C": 0.44}}, "relaxed_at_+1,_in_r²SCAN_at_the_lower_cutoff": {"over_the_form_given_at_+1_eV": 0.21, "film's_furthest_atom_from_its_first_place_Å": 0.62}}], "level_(+1/−1)_from_the_conduction_edge_eV": {"r²SCAN": 0.36, "HSE06": 0.13, "DD-PBE0": -0.37, "HISS": -0.22, "HSE06, relaxed": 0.1}, "that_level_with_each_form_at_−1_eV": {"searched as H⁻ on metal": {"r²SCAN": 0.36, "HSE06": 0.13, "DD-PBE0": -0.37, "HISS": -0.22, "HSE06, relaxed": 0.1}, "searched as a hydroxyl beside two trapped electrons": {"r²SCAN": 0.43, "HSE06": 0.19, "DD-PBE0": -0.29, "HISS": -0.1, "HSE06, relaxed": 0.16}}, "stable_charge_at_the_conduction_edge,_before_any_hop": {"r²SCAN": "+1", "HSE06": "+1", "DD-PBE0": "−1", "HISS": "−1", "HSE06, relaxed": "+1"}, "those_methods_agree_on_it": false, "repeats": [{"method": "Exact exchange with RPA correlation in our DFT code, on r²SCAN's orbitals, with a screening cutoff of 200 eV and at the same k-point and structures. The program warns of so coarse a mesh, but in one InGaZnO₄ cell a 2×2×2 one moved a level and two barriers by under 0.01 eV (about 1% of a barrier). The gap and the edge are G₀W₀'s, on r²SCAN, with a 2×2×2 mesh and a screening cutoff of 100 eV, and the images' correction is r²SCAN's.", "cell's_gap_eV": 3.22, "level_(+1/−1)_with_the_first_form_at_−1,_from_the_conduction_edge_eV": -0.31}], "notes": ["At charge +1, the film doesn't go back once the defect is undone, but in r²SCAN stays 0.11 eV over where it began.", "In the first form at −1, the film doesn't go back once the defect is undone, but in r²SCAN stays 0.98 eV over where it began.", "In the second form at −1, in r²SCAN, the highest filled level lies over the conduction edge or within 0.3 eV of it, so in a larger cell the band may take its electrons."], "note_on_the_runs": "A run of rough relaxations has up to four, with the time of all and the steps of the longest.", "run_times": ["rough r²SCAN relaxations of a search, in our DFT code, 56 runs (156 to 157 atoms): 56 to 2,429 s each on 4 vCPUs (AMD EPYC, Intel Xeon).", "relaxations with a learned potential, and not DFT, 2 runs (157 atoms): 4 s each on one shared H100.", "r²SCAN relaxation and single point, in our DFT code, 6 runs (156 to 157 atoms): 153 to 340 s each on 8 vCPUs (AMD EPYC, Intel Xeon).", "single points in HSE06, DD-PBE0, HISS, with the search for lower states, in our DFT code, 4 runs (156 to 157 atoms): 38 to 53 s each on one H100.", "HSE06 relaxation and single point, in our DFT code, 4 runs (156 to 157 atoms): 21 to 29 s each on one H100.", "r²SCAN force constants by finite differences, in our DFT code, 3 runs (157 atoms): 363 to 818 s each on 8 vCPUs (Intel Xeon).", "the molecule H₂ in each method, in our DFT code (2 atoms): 42 s on one H200.", "single point with r²SCAN, then GW, in our DFT code (156 atoms): 38 s on one H100.", "single point with r²SCAN, then the RPA, in our DFT code, 2 runs (157 atoms): 81 to 94 s each on one H100.", "single points in r²SCAN, HSE06, DD-PBE0, HISS, with the search for lower states, in our DFT code (156 atoms): 112 s on one H100.", "single points in HSE06, with the search for lower states, in our DFT code (156 atoms): 38 s on one H100."]}